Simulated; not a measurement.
{"formula": "Cs2S2", "space_group": "P4_12_12", "property": "effective masses", "method": {"name": "r²SCAN+rVV10 without spin–orbit coupling or phonons, as the bare bands' conductivity masses, averaged over each edge's carriers at 300 K", "program": "The DFT code and BoltzTraP2 26.3.1", "known_error": "We have no test on bands as narrow as its holes', whose masses depend strongly on the functional, and whose real carriers often hop as small polarons, while in our tests the electrons' masses of 12 semiconductors were 8% off HSE06's."}, "notes": ["A carrier's mass is the harmonic mean over directions.", "The distance to the next band is the least at one k-point, among the states within 0.1 eV of the edge.", "A density-of-states mass gives the effective density of states at 300 K, and can lie under the conductivity mass where a band isn't parabolic.", "Coordinates of k are in the reciprocal axes of the conventional cell.", "The remaining notes are on the crystal's structure and ground state.", "The gap in r²SCAN+rVV10 is typically 20 to 30% too narrow, by our tests."], "structure": {"cell": {"a": 6.277, "c": 16.691}, "sites": [["Cs", "8b", 0.0113, 0.3102, 0.1245], ["S", "8b", 0.0071, 0.1891, 0.7144]], "relaxed_in": "r²SCAN+rVV10", "starting_structure": "a calculated one from the Alexandria database"}, "values": {"electron_mass_mₑ": 2.2, "electron_masses_by_direction_mₑ": {"in the ab plane": 2.0, "along c": 2.6}, "electron_density_of_states_mass_mₑ": 5.1, "effective_density_of_conduction_states_at_300_K_per_cm3": 2.9e+20, "conduction_bottom_at": "near k = (0.17, 0.17, 0)", "distance_to_the_next_conduction_band_eV": 0.0, "hole_mass_mₑ": 3.4, "hole_masses_by_direction_mₑ": {"in the ab plane": 3.1, "along c": 4.3}, "hole_density_of_states_mass_mₑ": 2.9, "effective_density_of_valence_states_at_300_K_per_cm3": 1.2e+20, "valence_top_at": "Γ", "distance_to_the_next_valence_band_eV": 0.0}, "ground_state": {"method": "r²SCAN+rVV10", "program": "dft", "energy_above_hull_meV_per_atom": 12, "magnetic_order": "none"}, "notes_on_the_results": {"notes": ["The remaining notes are on the crystal's structure and ground state.", "The crystal lies 12 meV per atom above another structure of this formula, one built by analogy with a form of CsTe, in space group Pbam."]}, "run_times": {"this_property": ["r²SCAN+rVV10 single point with band energies, 6 runs (16 atoms, 16 k-points): from 7 s (bands at 18 k-points) to 86 s (bands at 320 k-points) on 16 vCPUs (Intel Xeon), summing to 3.9 min.", "r²SCAN+rVV10 single point with band energies (16 atoms, 16 k-points, bands at 1 k-point): 15 s on 4 vCPUs (Intel Xeon).", "BoltzTraP2, band interpolation and Boltzmann transport (16 atoms, 12 bands, 276 irreducible k-points): 9 s on 4 vCPUs (AMD EPYC).", "Together these used 65 vCPU-minutes."]}}